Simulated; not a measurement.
{"material": "amorphous Si₉₅Zn₅ oxide", "nominal_atomic_percent": {"O": 66.1, "Si": 32.2, "Zn": 1.69}, "how_its_cells_were_made": "The learned potential PET-MAD-S 1.6 cooled 6 melts of about 100 atoms (starting temperature 4400 to 4500 K) at 98 to 99 K/ps, with its pressure corrected to DFT's, to 45% of their starting temperature, and then to 300 K in a few ps. VASP, in r²SCAN+rVV10 without spin, then relaxed each glass's atoms and volume at 0 K. Springs kept the hot anions from pairing. So fast a quench leaves more disorder than a real glass has, and the composition may really crystallise or unmix.", "cell": "Number 1 of 6. One cell's values scatter about the glass's.", "atoms_in_the_cell": {"O": 66, "Si": 32, "Zn": 2}, "structure": {"method": "A learned potential's quench, last relaxed in r²SCAN+rVV10 by our DFT code.", "cubic_cell_side_angstrom": 11.508, "positions_angstrom": {"O": [[5.52, 8.5, 0.85], [1.75, 11.16, 4.34], [3.71, 2.73, 10.42], [4.71, 4.48, 3.73], [8.44, 10.65, 5.68], [10.72, 0.21, 10.28], [5.08, 9.75, 10.24], [11.25, 2.42, 8.88], [7.53, 3.73, 6.63], [5.36, 7.27, 9.83], [5.78, 0.53, 0.72], [4.03, 9.86, 4.99], [9.58, 3.81, 4.95], [5.05, 2.57, 8.11], [3.26, 7.91, 11.33], [8.15, 11.24, 11.12], [11.03, 11.46, 5.67], [0.87, 3.85, 5.87], [6.17, 9.13, 3.37], [0.37, 9.19, 8.67], [11.23, 4.95, 9.9], [9.31, 5.91, 3.11], [3.36, 1.5, 1.21], [2.91, 9.68, 8.87], [11.5, 4.57, 3.39], [2.48, 3.27, 8.17], [2.72, 5.98, 4.49], [1.33, 1.65, 10.84], [10.15, 9.72, 0.29], [6.14, 11.36, 4.8], [1.68, 5.76, 11.35], [7.72, 2.17, 0.48], [3.45, 3.75, 5.9], [9.84, 10.86, 7.97], [6.95, 5.5, 8.54], [9.92, 0.89, 1.13], [4.47, 11.05, 2.73], [4.11, 5.73, 0.97], [6.52, 1.24, 9.78], [1.2, 0.18, 8.57], [10.23, 8.95, 6.63], [3.36, 0.1, 10.57], [8.86, 6.06, 6.82], [4.19, 7.64, 3.1], [0.25, 1.9, 4.11], [9.48, 3.38, 2.06], [2.0, 6.98, 2.07], [5.3, 1.95, 2.98], [4.47, 4.89, 9.21], [9.46, 8.61, 9.43], [1.95, 8.49, 4.29], [6.87, 0.78, 7.18], [10.78, 5.35, 1.0], [6.39, 6.56, 2.11], [1.8, 1.5, 6.2], [9.94, 3.01, 11.0], [7.11, 3.66, 4.04], [1.84, 9.92, 6.56], [9.14, 4.04, 8.65], [8.15, 1.59, 5.1], [11.15, 7.4, 11.01], [8.54, 7.62, 0.17], [6.09, 4.0, 1.66], [2.24, 3.51, 3.65], [4.7, 11.51, 8.3], [6.36, 5.36, 11.11]], "Si": [[7.36, 0.35, 5.71], [1.56, 10.15, 8.14], [8.15, 3.2, 5.21], [9.89, 10.55, 6.35], [3.29, 4.45, 4.45], [2.76, 6.62, 0.66], [9.75, 11.25, 11.48], [8.16, 4.87, 7.64], [10.37, 3.61, 9.57], [9.29, 2.37, 0.81], [5.69, 5.41, 1.05], [9.8, 8.32, 11.0], [2.4, 9.85, 5.05], [4.72, 0.9, 1.88], [0.82, 0.75, 5.1], [5.21, 10.35, 3.99], [4.8, 8.33, 10.92], [5.8, 5.73, 9.62], [0.37, 1.11, 9.63], [3.93, 3.39, 8.95], [5.82, 3.46, 3.16], [2.91, 1.53, 11.16], [10.26, 4.75, 2.4], [4.02, 10.66, 9.48], [2.13, 3.07, 6.6], [7.02, 0.9, 11.27], [10.32, 9.29, 8.26], [0.72, 3.45, 4.27], [0.07, 5.86, 11.19], [5.82, 1.17, 8.33], [5.56, 8.0, 2.37], [2.68, 7.27, 3.52]], "Zn": [[8.42, 6.82, 1.76], [9.37, 5.7, 5.09]]}}, "density": {"method": "The volume that VASP's r²SCAN+rVV10 gave after the learned potential's quench.", "known_error": "It was 4% from the measured density (root mean square) in 45 oxide glasses and dense films.", "g_per_cm3": 2.27}, "thermal_conductivity": {"method": "Calculated by the harmonic theory of Allen and Feldman, in r²SCAN+rVV10 without spin, by our plane-wave PAW DFT code. That relaxed the cell's atoms again at its volume, to 0.003 eV/Å, and found its force constants by perturbation theory, at 500 eV and Γ. They were interpolated to 4×4×4 wavevectors, with the long-ranged forces of the Born charges. A mode's diffusivity sums its couplings to the others by the heat flux, and we gave that sum's delta function a Gaussian's standard deviation of 1.5 meV, which is four spacings of the lower half of the modes. The modes have Bose–Einstein statistics, and the structure is frozen at every temperature. Anharmonicity, the long free paths of sound waves, any electrons' heat and a film's interfaces are left out.", "known_error": "It usually reads low, and it failed its check on films. For about 55 bulk oxide glasses at room temperature, it gave a median 0.8 of the measured value, and 0.65 to 1.1 for eight in ten. About a quarter of those were measured as diffusivities, which we multiplied by our own heat capacities. For 19 oxide and nitride films the median was 0.8 too, but that range was 0.5 to 1.6, and it predicted the changes between one laboratory's films no better than assuming none. In–Zn and In–Ga–Zn oxides read 0.45 to 0.75, and no oxide of Hf or Zr could be checked. Other temperatures are nearly unchecked, and the cold values can be much lower still, as Si₃N₄'s was at 100 K.", "at_300_k_w_per_m_k": 0.857, "along_x_y_and_z_at_300_k_w_per_m_k": [0.819, 0.85, 0.902], "by_temperature_w_per_m_k": {"100 K": 0.428, "150 K": 0.593, "200 K": 0.709, "250 K": 0.793, "300 K": 0.857, "400 K": 0.946, "500 K": 1.0, "600 K": 1.04}}, "dielectric_response": {"method": "Perturbation theory in r²SCAN+rVV10 by our DFT code, on a shifted 2×2×2 mesh, with the ions' part from the harmonic modes at Γ. One soft mode can dominate that part in a cell.", "known_error": "These weren't themselves checked against measurements. In 356 oxide cells both constants were a median 2% above those of a method in VASP, whose static constant erred by about 25% against measured oxides. That one was 1.6 to 1.8 times too high for five of nine films with much La or Zr, and only 0.4 to 0.6 of the four highest measured constants, those of Nb₂O₅, SrTa₂O₆, LaLuO₃ and a bismuth borate.", "electronic_dielectric_constant": 2.15, "static_dielectric_constant": 3.89, "mean_born_charges_e": {"O": -1.59, "Si": 3.17, "Zn": 1.79}}, "run_times": ["r²SCAN+rVV10 relaxation, perturbation theory with a field and Allen–Feldman sums in our DFT code (100 atoms): 414 s on 16 vCPUs (AMD EPYC)."]}